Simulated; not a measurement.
{"formula": "ZnIn2Te4", "space_group": "I-4", "property": "surface energy and band edges", "of": {"face": "(0 0 1)", "terminations": ["half a plane of In, with 2 Te at 1.45 Å beneath it as cut", "half a plane of In, with 2 Te at 1.45 Å beneath it as cut"]}, "method": {"name": "r²SCAN+rVV10 on a slab, with HSE06 for the band edges that are marked so", "program": "dft", "known_error": "In our tests on ten faces, ionisation energies were on average 0.4 eV off in HSE06 and 0.8 in r²SCAN, and up to 1.1 and 1.7 too low (MgO), and seven faces' affinities 0.3 and 0.4 eV off on average, and up to 0.9 and 1.2; the surface energy is untested."}, "notes": ["The band edges are the crystal's own, and leave out the face's states in the gap, which either side may hold.", "The cut leaves half of one plane on each side, and a face that ends in a whole plane can have very different values.", "The cut breaks 5.3 In–Te (2.81 Å) bonds per nm², for the two new faces together.", "The slab's two sides end in the same planes, but their atoms may lie differently, so its energy and stress are their means, and any pair of numbers has one for each.", "The slab is bare and stoichiometric. A learned potential (PET-OMat) chose its cut and starting positions, from which r²SCAN+rVV10 relaxed it, with its middle held. A reconstruction may have been missed.", "The remaining notes are on the crystal's structure and ground state.", "The gap in r²SCAN+rVV10 is typically 20 to 30% too narrow, by our tests.", "With spin–orbit coupling a gap in r²SCAN+rVV10 is usually too narrow, so it needn't be nearer the real one than the gap without."], "caution": "Some of these results are doubtful; see the notes after them.", "structure": {"cell": {"a": 6.157, "c": 12.335}, "sites": [["Zn", "2a", 0, 0, 0], ["In", "2b", 0, 0, 0.5], ["In", "2c", 0, 0.5, 0.25], ["Te", "8g", 0.2134, 0.2648, 0.8676]], "relaxed_in": "r²SCAN+rVV10", "starting_structure": "a calculated one from the Materials Project", "slab": {"atoms": 56, "thickness_A": 24.7, "surface_cell": {"a": 8.71, "b": 8.71, "gamma": 90.0}}}, "values": {"mean_surface_energy_J_per_m2": 0.59, "ionisation_energy_eV": [5.08, 5.08], "electron_affinity_eV": [3.7, 3.71], "ionisation_energy_hse06_eV": [5.24, 5.24], "electron_affinity_hse06_eV": [3.51, 3.51], "filled_surface_states_above_valence_top_eV": 0.1, "empty_surface_states_below_conduction_bottom_eV": 0.34, "mean_tensile_surface_stress_averaged_over_directions_N_per_m": 0.6, "outer_atoms_move_out_from_slab_middle_A": [{"In": 0.58}, {"In": 0.58}]}, "ground_state": {"method": "r²SCAN+rVV10", "program": "dft", "energy_above_hull_meV_per_atom": 0, "magnetic_order": "none"}, "notes_on_the_results": {"notes": ["Relaxing forms new Te–Te bonds of 2.78 Å.", "The values leave out spin–orbit coupling, which takes the crystal's gap from 1.37 to 1.10 eV, and can move both band edges.", "Another cut of this face, which the learned potential puts about as low or lower, wasn't calculated to the end or failed a check."]}, "run_times": {"this_property": ["The learned potential PET-OMat, first guess at the structure, which DFT may not use (7 atoms): 10 s on 4 vCPUs (AMD EPYC).", "The learned potential PET-OMat, screening and relaxations of candidate slabs, 5 runs (at most 128 atoms): from 51 s (1 face) to 4.1 min (14 faces) on 16 vCPUs, summing to 9.1 min.", "r²SCAN+rVV10 single point, 27 runs: from 11 s (14 atoms, 32 k-points) to 7.9 min (84 atoms, 25 k-points, cell with vacuum) on 16 vCPUs, summing to 42 min.", "r²SCAN+rVV10 single point, 9 runs: from 4 s (7 atoms, 64 k-points) to 1.7 min (7 atoms, 960 k-points) on 4 vCPUs, summing to 5.0 min.", "r²SCAN+rVV10 relaxation in a fixed cell, 6 runs (cell with vacuum): from 31 s (28 atoms, 6 k-points, 5 steps) to 4.0 min (84 atoms, 4 k-points, 8 steps) on 16 vCPUs (AMD EPYC), summing to 10 min.", "r²SCAN+rVV10 single point with band energies, 3 runs (cell with vacuum): from 1.8 min (42 atoms, 8 k-points, bands at 14 k-points) to 6.7 min (84 atoms, 9 k-points, bands at 14 k-points) on 16 vCPUs (AMD EPYC), summing to 12 min.", "r²SCAN+rVV10 single point with band energies, 2 runs (7 atoms, bands at 1 k-point): 10 s (32 k-points) and 11 s (75 k-points) on 4 vCPUs (AMD EPYC).", "HSE06 single point with band energies (7 atoms, 75 k-points, bands at 3 k-points): 22 s on 16 vCPUs (AMD EPYC 9R45).", "HSE06 single point, 2 runs (cell with vacuum): 4.5 min (28 atoms, 2 k-points) and 55 min (42 atoms, 4 k-points) on 16 vCPUs (AMD EPYC).", "HSE06 single point (56 atoms, 4 k-points, cell with vacuum): 2.4 h on 32 vCPUs (Intel Xeon).", "Together these used 112 vCPU-hours.", "These runs were for 7 cuts of its faces together."]}}